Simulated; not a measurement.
{"formula": "Ni5CuZn3", "space_group": "P-62m", "property": "magnetic moments under pressure", "method": {"name": "r²SCAN, from cells of slightly less and more volume with the shape and atoms relaxed, at 0 K", "program": "dft", "known_error": "In our tests of r²SCAN on three strongly magnetic metals, the net moment's fall with pressure was within 12% of the measured one in two of them, but three times too small in YFe₂, and in 29 crystals whose d ln m/d ln V was 1 or more, another meta-GGA found no magnetic order in half, and typically differed by a factor of two in the rest."}, "caution": "The crystal's structure or ground state is in some doubt; see the notes after the results.", "values": {"log_moment_slope_with_log_volume": 3.73, "hydrostatic_bulk_modulus_GPa": 173}, "structure": {"cell": {"a": 6.853, "c": 2.526}, "sites": [["Ni", "2c", "1/3", "2/3", 0], ["Ni", "3f", 0.3074, 0, 0], ["Cu", "1b", 0, 0, 0.5], ["Zn", "3g", 0.6363, 0, 0.5]], "relaxed_in": "r²SCAN", "starting_structure": "a calculated one from the Alexandria database"}, "ground_state": {"method": "r²SCAN", "program": "dft", "energy_above_hull_meV_per_atom": 91, "magnetic_order": "ferromagnetic", "kind_of_order_is_decided_in_this_method": false}, "notes_on_the_results": {"notes": ["With 2% less and more volume (steps of 0.02 in ln V), and the shape and atoms relaxed, in the same magnetic order, the pressure changes by +3.64 and −3.30 GPa, which is a bulk modulus of 173 GPa. Each 1% of volume changes a by 0.31% and c by 0.38%.", "The integral of the spin density's size, which is 0.15 μB per atom, changes by −6.92% when squeezed and by +8.02% when stretched, so d ln m/d ln V is 3.73. The net moment changes by −0.066 and +0.077 μB per formula unit.", "The remaining notes are on the crystal's structure and ground state.", "The magnetic order is undecided, since the lowest states are too close to rank with confidence. DFT often gives a metal weak moments that the real one lacks, so this one's may not be real."]}, "run_times": {"this_property": ["r²SCAN relaxation in a fixed cell, 5 runs (9 atoms, 1,280 k-points, spin-polarised): from 15 s (1 step) to 44 s (4 steps) on 16 vCPUs, summing to 2.5 min."]}}